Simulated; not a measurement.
{"material": "amorphous SiO₂/largely crystalline HfO₂ with an oxide layer of 50% Mg and 50% Th", "family": "dipole layers between amorphous silica and largely crystalline hafnia", "design": {"dopant": "Th", "codopant": "Mg", "share": 50}, "added_cations_1e14_per_cm2": {"Mg": 3.63, "Th": 3.63}, "method": "Learned potentials made this structure. NEP89 quenched the two films, and PET-MAD relaxed them, and then, with every mass set to 25 u, melted the middle of the stack at 5000 K, held it at 3200 K for 4.5 ps, cooled it to 1400 K in 9 ps and then to 100 K, and relaxed it. r²SCAN at 500 eV (PAW, Γ point, dipole correction) then relaxed it for up to 12 steps, towards 0.12 eV/Å. Atoms tagged 0 stayed where the potentials put them, and those tagged 2 moved as one body. The undoped stacks' and crystalline oxides' values were calculated beforehand in the DFT code, with the same PAW files. A threshold shift is the vacuum step of a blank, which is the same stack with a layer of HfO₂, less this stack's.", "check_against_measurements": "This method missed its check: for six elements, differences between mean shifts were 0.32 V off, where 0.25 was allowed and predicting no change gives 0.44. That supports a large change's direction, and not its size. The other quantities are unchecked. No measured shift was compared for Th.", "limits": "There is no silicon channel, gate metal or fixed charge, and the layer was put at the interface by hand. The potentials have no explicit long-range electrostatics. PET-MAD's energies favour large dipoles more than r²SCAN's do, so it probably exaggerates differences between layers. The slab's free faces can set its gap. The melt's height is fixed by an assumed volume for each oxide, which the added thickness mostly repeats.", "note": "This is one small glass. Its step scatters from glass to glass by 0.6 to 1.2 V, depending on the layer, so only the mean of many is a prediction. A state's shares are as the DFT code divides it among the atoms, and another division would give other shares.", "zero_of_the_shifts": "The blank only adds HfO₂ to HfO₂, which should shift nothing, yet its vacuum step lies 0.26 ± 0.05 V from that of the stack with no layer, for an unknown cause. So the zero of these shifts is unsure by about that much, and those from the blank were mostly more negative than the measured ones.", "threshold_shift_of_all_cells_V": {"mean": -0.279, "standard_error": 0.066, "cells": 128, "mean_from_the_stack_with_no_layer": -0.014}, "r2SCAN": {"vacuum_step_hafnia_less_silica_eV": -0.515, "slab_gap_eV": 3.934, "highest_filled_state_shares": {"O": 0.95, "Si": 0.0, "Hf": 0.04, "Mg": 0.0, "Th": 0.0}, "lowest_empty_state_shares": {"O": 0.53, "Si": 0.07, "Hf": 0.27, "Mg": 0.06, "Th": 0.07}, "threshold_shift_V": -0.907, "largest_force_left_eV_per_angstrom": 0.092, "dopants": {"Mg": {"effective_coordination_number": 4.25, "oxygen_bond_angstrom": 2.018, "share_of_its_oxygens_on_Si": 0.53, "share_of_its_oxygens_on_Hf": 0.71}, "Th": {"effective_coordination_number": 5.32, "oxygen_bond_angstrom": 2.317, "share_of_its_oxygens_on_Si": 0.3, "share_of_its_oxygens_on_Hf": 0.7}}, "Si_O_Si_bridges": 39, "oxygens_on_one_Si": 18, "O_O_bonds": 0}, "structure_from_the_learned_potentials": {"cell_angstrom": [10.5, 10.5, 29.0], "elements": "O O Si O O O O O O Si Si O Si Si Si O O O Si O O O Si O O O Si Si O O Si O O O Si O Si O O Si O O O O O Si O Si O Si Si O O Si Si Si O O O O O Si O O O O Si Si O O O O Hf Hf O Hf O O Hf O Hf O O Hf Hf O Hf O Hf O O O O O O Hf O O O O O Hf O Hf O O Hf Hf O O Hf O O O O O O O O O Hf O O O O Hf O O Hf Hf Hf O O Hf O Hf Hf O O O O O Hf O O O O O O Mg O Th O Mg O Th O Mg Th Mg Th O O O", "tags": "10000100011111010100010000011110100100011101110110011100100100010010101011121212111122212122221111112211112121212221212212112212111122222222112211111111111111111111", "positions_angstrom": [[5.316, 4.595, 10.189], [2.27, 1.735, 8.44], [4.449, 5.534, 6.242], [8.019, 7.15, 5.249], [8.524, 3.012, 6.474], [8.496, 4.379, 11.269], [5.318, 6.712, 5.501], [0.569, 9.319, 8.69], [6.514, 10.289, 7.74], [2.679, 0.712, 9.589], [0.706, 1.279, 11.668], [5.866, 8.752, 9.894], [0.797, 5.573, 14.769], [4.828, 9.898, 16.466], [6.81, 8.898, 8.557], [7.326, 10.292, 12.612], [5.598, 1.404, 5.877], [8.339, 9.027, 9.187], [6.651, 0.181, 6.142], [6.735, 7.722, 7.447], [9.37, 0.597, 7.893], [3.136, 2.666, 16.456], [8.494, 4.187, 7.586], [1.124, 5.967, 8.365], [9.398, 8.479, 6.94], [2.342, 7.92, 7.218], [1.857, 1.486, 6.852], [9.743, 3.914, 10.296], [3.769, 1.266, 10.648], [0.865, 9.416, 14.342], [8.521, 0.684, 13.194], [7.057, 4.287, 8.287], [1.297, 6.635, 13.725], [2.818, 5.676, 6.148], [5.484, 4.293, 8.632], [5.013, 0.498, 17.747], [4.62, 2.615, 6.374], [8.17, 0.663, 5.705], [8.886, 5.684, 7.17], [5.153, 8.362, 11.323], [9.966, 0.455, 12.352], [4.399, 1.466, 13.366], [1.88, 10.378, 6.62], [4.317, 7.008, 11.061], [0.199, 5.171, 10.538], [1.45, 6.009, 9.976], [4.791, 5.529, 7.837], [3.397, 4.295, 16.339], [4.19, 9.586, 11.967], [1.972, 9.331, 7.853], [1.638, 6.504, 6.898], [8.108, 2.205, 13.322], [0.169, 4.211, 14.107], [4.195, 5.373, 11.118], [9.27, 1.555, 6.57], [6.573, 7.714, 5.827], [2.763, 5.132, 10.387], [0.367, 1.914, 6.293], [4.869, 4.063, 5.642], [4.529, 4.732, 12.543], [4.868, 2.918, 7.976], [9.285, 6.987, 6.288], [3.149, 9.836, 8.845], [0.033, 2.675, 11.154], [9.59, 3.572, 8.614], [6.321, 9.27, 5.355], [3.694, 0.67, 12.169], [9.541, 9.507, 8.196], [1.289, 0.438, 10.425], [3.066, 2.214, 6.055], [3.588, 4.877, 17.837], [0.346, 6.641, 5.897], [4.881, 4.767, 19.508], [0.191, 2.093, 18.907], [7.54, 5.024, 13.931], [3.174, 0.73, 22.214], [1.436, 6.838, 18.425], [8.424, 9.821, 21.735], [0.124, 3.196, 16.02], [6.673, 7.416, 23.748], [7.034, 8.271, 17.33], [3.501, 8.452, 19.717], [1.597, 0.804, 18.106], [5.037, 9.641, 19.595], [10.174, 5.977, 22.225], [3.17, 4.603, 23.698], [8.427, 3.313, 23.321], [8.713, 3.011, 19.221], [4.925, 8.564, 23.319], [6.602, 5.646, 20.065], [1.425, 7.093, 21.932], [4.923, 1.848, 21.928], [4.924, 7.096, 21.93], [3.172, 9.854, 23.682], [10.154, 5.583, 20.054], [10.484, 10.382, 15.845], [7.111, 4.484, 17.638], [8.779, 10.31, 14.61], [6.169, 9.61, 15.542], [10.047, 0.575, 20.049], [10.172, 7.416, 23.747], [3.174, 5.976, 22.225], [2.037, 3.02, 19.423], [1.509, 5.112, 19.328], [3.476, 0.571, 20.022], [4.603, 4.584, 15.34], [6.673, 5.98, 22.222], [3.362, 1.834, 18.468], [10.178, 2.163, 23.741], [6.186, 2.259, 15.753], [8.424, 8.567, 23.32], [6.243, 7.829, 12.454], [8.429, 4.572, 21.742], [1.428, 1.847, 21.923], [1.42, 9.819, 21.734], [6.734, 0.516, 20.041], [6.676, 9.859, 23.691], [10.108, 6.032, 15.838], [4.929, 9.82, 21.735], [10.179, 4.605, 23.699], [8.072, 5.428, 16.022], [3.174, 2.16, 23.748], [0.354, 3.987, 17.87], [8.71, 3.522, 15.819], [4.92, 4.569, 21.742], [4.923, 3.312, 23.323], [0.921, 1.571, 15.179], [6.674, 4.606, 23.693], [7.297, 8.776, 13.959], [8.36, 4.965, 19.388], [8.419, 9.698, 19.688], [3.25, 5.667, 20.188], [8.423, 7.096, 21.93], [10.176, 0.728, 22.215], [6.674, 2.166, 23.744], [1.424, 8.563, 23.319], [6.674, 0.73, 22.216], [3.176, 7.413, 23.751], [10.173, 9.857, 23.69], [8.425, 1.847, 21.928], [1.381, 7.433, 10.72], [9.857, 8.374, 19.524], [1.427, 3.312, 23.321], [1.424, 4.568, 21.74], [6.782, 8.437, 19.395], [8.047, 9.942, 17.62], [7.371, 7.323, 15.501], [3.503, 10.209, 15.704], [5.029, 8.585, 17.482], [7.651, 6.203, 12.299], [8.834, 7.691, 12.999], [0.48, 8.335, 12.578], [2.071, 1.04, 12.643], [10.246, 7.234, 17.601], [0.37, 9.019, 17.138], [7.166, 2.09, 17.634], [9.754, 1.578, 17.151], [9.028, 3.852, 13.144], [5.782, 3.351, 13.9], [2.839, 1.291, 14.887], [1.494, 9.088, 19.294], [8.371, 6.617, 17.806], [1.928, 4.837, 15.732], [5.125, 2.894, 18.982]]}, "structure_after_r2SCAN": {"cell_angstrom": [10.5, 10.5, 29.0], "elements": "O O Si O O O O O O Si Si O Si Si Si O O O Si O O O Si O O O Si Si O O Si O O O Si O Si O O Si O O O O O Si O Si O Si Si O O Si Si Si O O O O O Si O O O O Si Si O O O O Hf Hf O Hf O O Hf O Hf O O Hf Hf O Hf O Hf O O O O O O Hf O O O O O Hf O Hf O O Hf Hf O O Hf O O O O O O O O O Hf O O O O Hf O O Hf Hf Hf O O Hf O Hf Hf O O O O O Hf O O O O O O Mg O Th O Mg O Th O Mg Th Mg Th O O O", "tags": "10000100011111010100010000011110100100011101110110011100100100010010101011121212111122212122221111112211112121212221212212112212111122222222112211111111111111111111", "positions_angstrom": [[5.321, 4.545, 10.191], [2.27, 1.735, 8.44], [4.449, 5.534, 6.242], [8.019, 7.15, 5.249], [8.524, 3.012, 6.474], [8.509, 4.259, 11.212], [5.318, 6.712, 5.501], [0.569, 9.319, 8.69], [6.514, 10.289, 7.74], [2.721, 0.714, 9.566], [0.755, 1.238, 11.605], [5.824, 8.652, 9.822], [0.933, 5.405, 14.424], [4.892, 9.619, 16.177], [6.81, 8.898, 8.557], [7.418, 10.047, 12.279], [5.598, 1.404, 5.877], [8.336, 9.03, 9.182], [6.651, 0.181, 6.142], [6.735, 7.722, 7.447], [9.37, 0.597, 7.893], [3.238, 2.471, 16.119], [8.494, 4.187, 7.586], [1.124, 5.967, 8.365], [9.398, 8.479, 6.94], [2.342, 7.92, 7.218], [1.857, 1.486, 6.852], [9.787, 3.876, 10.282], [3.847, 1.218, 10.604], [0.854, 9.311, 14.18], [8.497, 0.526, 12.935], [7.057, 4.287, 8.287], [1.412, 6.534, 13.449], [2.818, 5.676, 6.148], [5.484, 4.293, 8.632], [5.085, 0.23, 17.444], [4.62, 2.615, 6.374], [8.17, 0.663, 5.705], [8.886, 5.684, 7.17], [5.115, 8.205, 11.232], [9.994, 0.391, 12.186], [4.463, 1.245, 13.294], [1.88, 10.378, 6.62], [4.256, 6.865, 11.006], [0.167, 5.196, 10.53], [1.466, 5.953, 9.953], [4.791, 5.529, 7.837], [3.485, 4.108, 16.063], [4.164, 9.44, 11.85], [1.972, 9.331, 7.853], [1.638, 6.504, 6.898], [7.997, 2.024, 13.009], [0.342, 4.049, 13.73], [4.124, 5.234, 11.102], [9.27, 1.555, 6.57], [6.573, 7.714, 5.827], [2.726, 4.988, 10.309], [0.367, 1.914, 6.293], [4.869, 4.063, 5.642], [4.351, 4.508, 12.493], [4.868, 2.918, 7.976], [9.285, 6.987, 6.288], [3.149, 9.836, 8.845], [0.131, 2.643, 11.07], [9.59, 3.572, 8.614], [6.321, 9.27, 5.355], [3.733, 0.525, 12.08], [9.541, 9.507, 8.196], [1.34, 0.404, 10.368], [3.066, 2.214, 6.055], [3.581, 4.611, 17.595], [0.346, 6.641, 5.897], [5.016, 4.544, 19.21], [0.274, 1.913, 18.581], [7.485, 4.865, 13.723], [3.325, 0.508, 21.862], [1.574, 6.655, 18.102], [8.574, 9.6, 21.384], [0.268, 3.056, 15.678], [6.823, 7.195, 23.397], [7.16, 8.055, 17.013], [3.637, 8.219, 19.402], [1.666, 0.616, 17.725], [5.148, 9.399, 19.264], [10.324, 5.756, 21.874], [3.32, 4.382, 23.347], [8.578, 3.091, 22.97], [8.842, 2.788, 18.961], [5.076, 8.343, 22.968], [6.74, 5.42, 19.72], [1.576, 6.872, 21.581], [5.073, 1.627, 21.577], [5.075, 6.874, 21.579], [3.322, 9.632, 23.33], [10.307, 5.364, 19.717], [10.421, 10.237, 15.688], [7.295, 4.208, 17.32], [8.766, 10.18, 14.355], [6.233, 9.385, 15.258], [10.19, 0.342, 19.692], [10.323, 7.194, 23.396], [3.325, 5.755, 21.874], [2.121, 2.785, 19.098], [1.67, 4.919, 18.977], [3.574, 0.341, 19.669], [4.781, 4.484, 15.232], [6.824, 5.758, 21.871], [3.434, 1.62, 18.135], [10.328, 1.942, 23.39], [6.303, 2.044, 15.549], [8.575, 8.346, 22.969], [6.234, 7.643, 12.299], [8.58, 4.35, 21.391], [1.579, 1.626, 21.572], [1.57, 9.598, 21.383], [6.896, 0.325, 19.655], [6.827, 9.638, 23.34], [10.227, 5.82, 15.5], [5.08, 9.599, 21.384], [10.329, 4.384, 23.348], [8.172, 5.214, 15.726], [3.324, 1.938, 23.397], [0.452, 3.814, 17.544], [8.89, 3.386, 15.281], [5.07, 4.348, 21.391], [5.074, 3.091, 22.972], [0.941, 1.373, 14.932], [6.825, 4.385, 23.342], [7.378, 8.575, 13.692], [8.522, 4.746, 19.072], [8.587, 9.449, 19.356], [3.403, 5.471, 19.854], [8.573, 6.875, 21.58], [10.326, 0.507, 21.864], [6.824, 1.944, 23.393], [1.575, 8.342, 22.968], [6.824, 0.509, 21.865], [3.327, 7.192, 23.4], [10.324, 9.636, 23.339], [8.576, 1.626, 21.577], [1.497, 7.411, 10.599], [10.002, 8.124, 19.254], [1.577, 3.091, 22.97], [1.575, 4.347, 21.389], [6.928, 8.246, 19.065], [8.258, 9.69, 17.256], [7.531, 7.132, 15.219], [3.531, 9.907, 15.471], [5.143, 8.308, 17.178], [7.725, 5.978, 12.098], [8.885, 7.482, 12.758], [0.5, 8.265, 12.417], [2.126, 0.94, 12.56], [10.378, 7.005, 17.264], [0.433, 8.817, 16.864], [7.22, 1.821, 17.447], [9.769, 1.466, 16.852], [9.008, 3.644, 13.13], [5.79, 3.165, 13.745], [2.847, 1.013, 14.701], [1.618, 8.885, 18.965], [8.498, 6.4, 17.506], [2.051, 4.646, 15.4], [5.206, 2.675, 18.657]]}, "run_times": ["melt and quench of 2 cells with the learned potential PET-MAD, 64 runs (164 atoms): 2,047 to 6,307 s each on 4 vCPUs (AMD EPYC, Intel Xeon).", "r²SCAN relaxation, 128 runs (164 atoms): 174 to 1,179 s each on 16 vCPUs (AMD EPYC, Intel Xeon).", "HSE06 single point, 4 runs (164 atoms): 700 to 747 s each on 16 vCPUs (AMD EPYC)."]}